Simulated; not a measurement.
{"formula": "Ag2AuZn", "space_group": "P4/mmm", "property": "electric field gradients and quadrupole couplings", "method": {"name": "r²SCAN", "program": "dft", "known_error": "These runs use's own PAW data, which differ from the ground state's."}, "notes": ["The gradients are for atoms at rest. Vzz is the tensor's principal value of largest size. A coupling is the size of eQVzz/h, for the isotope's tabulated quadrupole moment Q (Stone, IAEA, INDC(NDS)-0833, 2021).", "Spin–orbit coupling is left out, which can move the gradients at and beside Au. In our tests it moved some heavy elements' by next to nothing, and Bi's in Bi₂Se₃ by over half."], "caution": "Some of these results are doubtful; see the notes after them.", "values": {"sites": {"Ag": {"Vzz_1e21_V_per_m2": -3.43, "asymmetry": 0.9}, "Au": {"Vzz_1e21_V_per_m2": -8.5, "asymmetry": 0.0, "Vzz_axis": "along c", "isotope": "197Au", "quadrupole_coupling_size_MHz": 112, "highest_NQR_line_MHz": 56.2}, "Zn": {"Vzz_1e21_V_per_m2": 1.04, "asymmetry": 0.0, "isotope": "67Zn", "quadrupole_coupling_size_MHz": 3.07, "highest_NQR_line_MHz": 0.921}}}, "structure": {"cell": {"a": 3.964, "c": 4.205}, "sites": [["Ag", "2e", 0, 0.5, 0.5], ["Au", "1a", 0, 0, 0], ["Zn", "1c", 0.5, 0.5, 0]], "relaxed_in": "r²SCAN", "starting_structure": "a calculated one from the Alexandria database"}, "ground_state": {"method": "r²SCAN", "program": "dft", "energy_above_hull_meV_per_atom": 33, "magnetic_order": "none"}, "notes_on_the_results": {"notes": ["By Löwdin's projections in the DFT code, Au's d orbitals hold 9.80 electrons, and dxy + dx²−y² − (dxz + dyz)/2 − dz² is 0.00, with z along the axis of Vzz. These counts move charge from anions to cations, so they compare only between sites with like neighbours, and to about 0.03 electron. A positive imbalance makes Vzz more positive, but uneven p orbitals, which aren't counted, often outweigh it.", "The gradient at Au is less sure than the known error says. Those of linear gold(I) were 11 to 38% too small, and those of square-planar gold(III) up to 1.9 mm/s off, most of all where the measured one is near zero.", "At Ag and Zn, a coarser mesh of k-points may change the gradient by up to a quarter, or by 0.04 × 10²¹ V/m² where it is small.", "Where the asymmetry is near 1, Vzz's sign and axis say little.", "The remaining notes are on the crystal's structure and ground state.", "The crystal's relaxation began in space group Pmmm with 4 atoms in the primitive cell, and ended within 0.03 Å of the higher symmetry of space group P4/mmm.", "Another structure of this formula, one from Alexandria in space group I4/mmm, lies 22 meV per atom below the crystal."]}, "run_times": {"this_property": ["r²SCAN single point with electric field gradients (4 atoms, 14,896 k-points): 2.2 min on 4 vCPUs (Intel Xeon).", "r²SCAN single point with electric field gradients on a coarser k-mesh as a check (4 atoms, 5,850 k-points): 13 s on 4 vCPUs (Intel Xeon).", "r²SCAN single point (4 atoms, 3,136 k-points): 38 s on 4 vCPUs (Intel Xeon).", "Together these used 12 vCPU-minutes."]}}